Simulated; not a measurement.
{"formula": "Hf6Co5", "space_group": "Immm", "property": "magnetocrystalline anisotropy and orbital moments", "method": {"name": "r²SCAN with spin–orbit coupling, in the projected form, by second variation, summed by tetrahedra", "program": "dft", "known_error": "On 20 ferromagnetic metals in our tests, given their measured structures and orders, it had the measured easy direction for 16 and the anisotropy constant within a factor of two for 10, but another order can reverse its sign. r²SCAN has no unique form for spins that can tilt. On 60 random magnets with small cells, in the DFT code but with smearing, older PAW data and coarser k-meshes, the spin–orbit part in its multicollinear form, which we trust less, differed from the projected form's by a median of 21%, and had the other sign for 6. In the projected form, second variation came within 10% of self-consistent runs for 56 of the 58 of those that had both."}, "notes": ["With so heavy an element, second variation can be a third off a self-consistent result.", "The anisotropy is for 0 K, and includes the dipolar energy. We haven't tested the orbital moments against measurements.", "An element's sites are numbered as they come in the structure.", "The remaining notes are on the crystal's structure and ground state.", "r²SCAN puts the magnetic metals Cr, Fe and Co too low in energy beside many of their compounds, so one that has been made can seem unstable, most of all where that element is among its competing phases.", "r²SCAN can give a metal moments that are too large, or that the real one lacks, and can choose the wrong order."], "caution": "Some of these results are doubtful; see the notes after them.", "structure": {"cell": {"a": 4.431, "b": 6.283, "c": 13.275}, "sites": [["Hf", "4g", 0, 0.2562, 0], ["Hf", "8l", 0, 0.2459, 0.3366], ["Co", "2b", 0, 0.5, 0.5], ["Co", "4i", 0, 0, 0.1671], ["Co", "4j", 0.5, 0, 0.3276]], "relaxed_in": "r²SCAN", "starting_structure": "a calculated one from the Alexandria database"}, "values": {"anisotropy_constant_MJ_per_m3": 0.14, "anisotropy_energy_meV_per_magnetic_atom": 0.032, "easy_axis": "a", "hard_axis": "b", "direction_is_clear_of_the_k_point_error": false, "spin_magnetisation_T": 0.21, "orbital_moments_μB": {"spins along a": {"Hf1": -0.023, "Hf2": -0.019, "Co1": 0.055, "Co2": 0.06, "Co3": 0.06}, "spins along c": {"Hf1": -0.023, "Hf2": -0.019, "Co1": 0.059, "Co2": 0.062, "Co3": 0.058}}}, "ground_state": {"method": "r²SCAN", "program": "dft", "energy_above_hull_meV_per_atom": 98, "magnetic_order": "ferromagnetic"}, "notes_on_the_results": {"notes": ["Spin–orbit coupling is added to the collinear state by second variation. In r²SCAN the spin moments within atomic spheres are Hf1 −0.21, Hf2 −0.20, Co1 1.25, Co2 1.36, Co3 1.15 μB.", "The easiest direction comes out as a. Spins along c cost 0.032 meV per magnetic atom more, and along b, the hardest, 0.195. The barrier between the first two is K = 0.139 MJ/m³, to within about 0.198 from the k-points and how they are summed. K is too near its error, so which direction is easier isn't settled.", "In meV per magnetic atom, the energy along c less that along a is made of +0.048 from spin–orbit coupling in second variation with smearing, −0.017 from removing the smearing and +0.001 from the dipolar fields between the atoms (without a sample's shape). Half the change in each element's spin–orbit energy is Hf +0.039, Co −0.008. That splits what two elements cause together equally between them, and would add up to the first part if second order were exact. Here the shares add up to +0.031, which is far from it, so they are at best a rough guide to which element causes the anisotropy.", "Orbital moments are means over a site's atoms, projected on orthogonalised (Löwdin) atomic orbitals, in second variation, and positive where parallel to the atom's spin.", "The anisotropy field 2|K|/M would be 1.68 T and the hardness 2.01, but no field, magnetic hardness or energy product is given as a value, since K's sign isn't settled.", "The dipolar part is summed over the spin density of the run without spin–orbit coupling. It leaves out each atom's field on itself, taking an atom to be all the points that lie nearest to it.", "In its projected form, r²SCAN sees the spin density only along the direction that is being tested, so a tilt of the spins away from that direction has no exchange field.", "The finest k-mesh has 6,561 points. The directions' energies are summed on it by tetrahedra, which have no smearing but converge more slowly with the k-mesh. The density, the spin and orbital moments and the elements' shares have a Gaussian smearing of 0.1 eV. The PAW data and the cutoff, of 561 eV, are the defaults of the DFT code."]}, "run_times": {"this_property": ["r²SCAN single point (11 atoms, 243 k-points, spin-polarised): 72 s on 8 vCPUs (Intel Xeon).", "NumPy and SciPy, dipolar sum over the spin density: 10 s on 8 vCPUs (Intel Xeon).", "r²SCAN single point with force-theorem magnetic anisotropy, continued from the converged state, 2 runs (11 atoms, 243 k-points, spin-polarised): 12 min (1,944-point k-mesh for the non-self-consistent bands) and 26 min (6,561-point k-mesh for the non-self-consistent bands) on 8 vCPUs (Intel Xeon).", "Together these used 5.3 vCPU-hours."]}}